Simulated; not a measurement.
{"formula": "Ta2AlC", "space_group": "P6_3/mmc", "property": "a first look at the phonon spectrum and its stability", "method": {"name": "harmonic phonons in a learned potential, starting from the crystal as relaxed in r²SCAN", "program": "the learned potential PET-OMAD", "settings": {"potential": "PET-OMAD"}, "run_in": "PET-OMAD", "by_quantity": ["standard entropy: PET-OMAD, harmonic, on a structure that the potential relaxed and DFT didn't, at 298 K", "heat capacity: PET-OMAD, harmonic, at constant volume, on a structure that the potential relaxed and DFT didn't, at 298 K", "highest phonon at Γ without LO–TO splitting: PET-OMAD, harmonic, on a structure that the potential relaxed and DFT didn't"], "in_general": "The potential, and not DFT, relaxes the crystal. Force constants come from moving each atom in a supercell. A potential has no electric fields or spins, so the LO–TO splitting is missing. In PET-MAD, 14 of 217 non-magnetic crystals known at room temperature have imaginary modes, and nine in ten of the stable ones' entropies lie within 8% of measured ones (CRC Handbook; Robie and Hemingway, 1995). The potential gives the forces, and no DFT is run. Our own scripts relax the crystal, and find the force constants and frequencies at the calculated wavevectors. phonopy interpolates, and the scripts sum over its modes."}, "notes": ["Dispersion: every mode's frequency in cm⁻¹ along three lines from Γ, in the reciprocal axes of the conventional cell, up to the wave that doubles the primitive cell. A point with * is interpolated."], "structure": {"cell": {"a": 3.075, "c": 13.932}, "sites": [["Ta", "4f", "1/3", "2/3", 0.5904], ["Al", "2c", "1/3", "2/3", 0.25], ["C", "2a", 0, 0, 0]], "relaxed_in": "r²SCAN", "starting_structure": "a calculated one from the Materials Project"}, "values": {"has_no_imaginary_phonon_by_a_learned_potential": true, "lowest_optical_phonon_at_Γ_(negative_if_imaginary)_by_a_learned_potential_in_cm⁻¹": 61, "highest_phonon_at_Γ_without_the_LO_shift_by_a_learned_potential_in_cm⁻¹": 688, "lowest_phonon_among_the_waves_that_double_the_cell_(negative_if_imaginary)_by_a_learned_potential_in_cm⁻¹": 40, "most_imaginary_phonon_(negative_or_0_if_there_is_none)_by_a_learned_potential_in_cm⁻¹": 0, "top_of_the_phonon_spectrum_by_a_learned_potential_in_cm⁻¹": 716, "mean_phonon_frequency_by_a_learned_potential_in_cm⁻¹": 309, "ratio_of_the_lowest_phonon_gap's_upper_edge_to_its_lower_(1_if_there_is_no_gap)_by_a_learned_potential": 1.25, "zero-point_energy_by_a_learned_potential_in_meV_per_atom": 57.4, "vibrational_entropy_at_298_K_by_a_learned_potential_in_J/(K·mol_of_atoms)": 24.0, "harmonic_heat_capacity_at_298_K_by_a_learned_potential_in_J/(K·mol_of_atoms)": 20.1}, "notes_on_the_results": {"notes": ["Harmonic phonons in the learned potential PET-OMAD, which learned PBEsol, from moving each atom in a supercell at least 10 Å across. The potential itself relaxed the crystal, to 14.14 Å³ per atom, and every value here is for that structure, which DFT didn't relax.", "Stability: no mode is imaginary at the wavevectors that were calculated, and the interpolation finds none between them, though it can miss a weak instability to a uniform strain.", "At Γ the optical modes are at 61 (×2), 97, 117 (×2), 132 (×2), 161, 190 (×2), 190 (×2), 193, 334, 335, 643, 647, 684 (×2) and 688 (×2) cm⁻¹. The whole spectrum's top is 716 cm⁻¹.", "On the zone's boundary, where a wave doubles the cell, the lowest mode at each point is 40 cm⁻¹ at A, 136 cm⁻¹ at M and 138 cm⁻¹ at L. The softest has 92% of its kinetic energy on Ta, and moves the atoms mostly perpendicular to c.", "Branches, with each element's share of their kinetic energy: 16 from 0 to 268 cm⁻¹ (74% Ta, 25% Al); 2 from 334 to 349 cm⁻¹ (96% Al); 2 from 635 to 654 cm⁻¹ (97% C); 4 from 684 to 716 cm⁻¹ (98% C). The widest gap between them spans 286 cm⁻¹. The lowest gap runs from 268 to 334 cm⁻¹, and the frequency of its upper edge is 1.25 times that of its lower edge.", "The mean frequency is 309 cm⁻¹. By element it is 153 for Ta, 257 for Al and 670 for C. At 298 K the root-mean-square displacement along one axis, averaged over all directions, is 0.050 Å for Ta, 0.077 Å for Al and 0.059 Å for C.", "The zero-point energy is 57.4 meV per atom, and the vibrational free energy, with it, is 22 meV per atom at 298 K, −79 at 600 K and −270 at 1000 K. At 298 K the entropy is 24.0 and the heat capacity at constant volume 20.1 J/(K·mol of atoms), which is 81% of 3R. These leave out anharmonicity, thermal expansion and any part of the electrons or spins.", "Along (ζ, 0, 0), ζ = 0: 0 (×3), 61 (×2), 97, 117 (×2), 132 (×2), 161, 190 (×2), 190 (×2), 193, 334, 335, 643, 647, 684 (×2), 688 (×2); ζ = 1/8*: 48, 53, 76, 80, 83, 86, 120, 135 (×2), 136, 170, 181, 193, 193, 206, 212, 335, 335, 645, 651, 685, 688 (×2), 691; ζ = 1/4*: 88, 93, 99, 107, 125, 130, 137, 141, 146, 156, 173, 185, 198, 198, 237, 240, 338, 340, 646, 653, 688, 691, 698, 700; ζ = 3/8*: 119, 126, 132, 134, 140, 147, 149, 153, 165, 171, 187, 191, 198, 200, 259, 261, 343, 345, 640, 645, 693, 696, 708, 711; ζ = 1/2: 136, 142, 142, 143, 144, 147, 150, 163, 176, 177, 190, 196, 198, 200, 266, 268, 346, 346, 635, 638, 696, 698, 712, 716.", "Along (ζ, ζ, 0), ζ = 0: as above; ζ = 1/6: 92, 108, 109, 121, 129, 133, 146, 148, 150, 160, 172, 188, 204, 206, 242, 245, 339, 341, 646, 653, 690, 692, 701, 703; ζ = 1/4*: 123, 140, 143, 144, 145, 146, 156, 165, 165, 170, 182, 189, 221, 224, 254, 256, 345, 347, 643, 647, 698, 700, 709, 712; ζ = 1/3: 137 (×2), 151 (×2), 155, 161, 165 (×2), 167 (×2), 183, 186, 239 (×2), 248, 248, 349 (×2), 643, 647, 706 (×2), 709 (×2); ζ = 1/2: 136, 142, 142, 143, 144, 147, 150, 163, 176, 177, 190, 196, 198, 200, 266, 268, 346, 346, 635, 638, 696, 698, 712, 716.", "Along (0, 0, ζ), ζ = 0: as above; ζ = 1/8*: 10 (×2), 16, 59 (×2), 94, 118 (×2), 132 (×2), 163, 190 (×2), 190 (×2), 192, 334, 335, 643, 647, 684 (×2), 687 (×2); ζ = 1/4*: 21 (×2), 32, 55 (×2), 86, 120 (×2), 131 (×2), 168, 190, 190 (×2), 190 (×2), 334, 335, 643, 646, 684 (×2), 687 (×2); ζ = 3/8*: 31 (×2), 47, 48 (×2), 75, 123 (×2), 129 (×2), 174, 186, 190 (×2), 190 (×2), 334, 334, 644, 646, 685 (×2), 686 (×2); ζ = 1/2: 40 (×4), 62 (×2), 126 (×4), 180 (×2), 190 (×4), 334 (×2), 645 (×2), 686 (×4)."]}, "run_times": {"this_calculation": ["The learned potential PET-OMAD, relaxation, and finite-displacement phonons in a supercell (192 atoms, 48 displacements): 25 s on 4 vCPUs (Intel Xeon).", "phonopy, phonon spectrum and thermal properties from given force constants (8 atoms): 2 s on 4 vCPUs (Intel Xeon).", "phonopy, phonon dispersion from given force constants (8 atoms): 1 s on 4 vCPUs (Intel Xeon).", "Together these used 1.9 vCPU-minutes."]}}